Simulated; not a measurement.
{"material": "TaB₂ on β-Ga₂O₃(001)", "family": "contacts to zinc oxide and gallium oxide", "design": {"semiconductor": "beta-Ga2O3", "face": "(001)", "contact": "TaB2"}, "name": "TaB₂ on β-Ga₂O₃(001)", "semiconductor": "beta-Ga2O3", "semiconductor_face": "(001)", "contact": "TaB2", "contact_structure": "AlB₂ type", "contact_space_group": "P6/mmm", "spin": "none, so any magnetic order is left out", "terminating_element": null, "segregated_element": null, "method": "Periodic cells of alternating semiconductor and contact, each with two interfaces and its own orientation of the contact, which takes the strain. The learned potential PET-MAD chose each cell's endings and arrangement. The DFT code then relaxed all but the semiconductor's middle in r²SCAN (PAW, 480 eV). A barrier joins r²SCAN's Fermi level to the bulk's HSE06 band edges through the electrostatic potential in that middle. It and the interface energy are means of the cell's two interfaces. The interface energy is against the bulk semiconductor and the strained contact, whose strain energy is the learned potential's, at the chemical potentials given, which are in the middle of any range that is left free, and against the pure element for any added atoms. That with no reservoir has each cell at the potentials that favour it least, of those that the two crystals allow. A relaxation has settled once its forces are under 0.12 eV/Å and the next step promises under 0.03 eV, or once they are under 0.35 eV/Å and two steps have gained under 0.03 eV.", "check_against_measurements": {"summary": "This method failed its comparison with measurements on such contacts. Against published electron barriers of 28 contacts on ZnO and β-Ga₂O₃, it was 0.57 eV off (root mean square), and 0.28 eV too low on average. The difference between two contacts was 0.75 eV off, which is worse than the 0.25 eV of predicting none, as it makes barriers vary with the metal far more than measured ones do. Compounds and interface energies are unchecked. That comparison came before the search was made to favour stoichiometric faces, and a rerun of most of its cases was still worse than predicting none. The calculated gaps of ZnO and β-Ga₂O₃ are only 2.50 and 4.19 eV, against a measured 3.35 (as quoted in Allen's thesis, University of Canterbury, 2008) and 4.88 (as quoted by Mock et al., Physical Review B 96, 245205, 2017), so hole barriers are probably too low. So these values are this method's, and aren't known to be a real contact's.", "properties": {}}, "notes": ["every interface is clean and at 0 K; the search lets the outer 3 to 4 Å of each crystal mix, which for a reactive metal can take up most or all of the contact, as that may be only 11 Å thick", "the search is short and can miss the lowest arrangement, and the barriers have no image lowering or band bending", "the k-mesh is shifted to leave out the zone's centre, so states at a band's very edge aren't sampled; a negative barrier means that the Fermi level lies in the band, and its size is rough", "in choosing the cells, any more or less O than a stoichiometric face has was priced at whichever end of the semiconductor's range of chemical potentials favours it least"], "caution": "Some of these results are doubtful; see the notes after them.", "electron_barrier_eV": 0.28, "hole_barrier_eV": 3.91, "hse06_band_gap_eV": 4.19, "interface_energy_J_per_m2": 1.35, "interface_energy_with_no_reservoir_J_per_m2": 2.17, "values_are": "means over the cells", "cells_without_a_result": 0, "barrier_standard_error_eV": 0.19, "barrier_standard_error_is": "from the 0.27 eV by which such a contact's cells usually scatter", "chemical_potentials_against_the_elements_eV": {"Ga": -2.61, "O": -1.74, "Ta": -1.02, "B": -0.51}, "cells": [{"contact_face": "(10-10)", "contact_strains_percent": [6.1, -1.8], "area_angstrom2": 74.5, "formula": "B70Ga64O96Ta42", "electron_barrier_eV": 0.33, "hole_barrier_eV": 3.85, "interface_energy_J_per_m2": 1.62, "k_mesh": [4, 4, 1], "largest_force_eV_per_angstrom": 0.086, "relaxation_settled": true, "thickest_mixed_layer_angstrom": 0.0, "contact_atoms": 112, "contact_atoms_over_3.6_angstrom_from_the_semiconductors": 82, "structure_from_the_learned_potential": {"lattice_angstrom": [[4.557, 6.128, 0.0], [-7.596, 6.128, 0.0], [3.427, 0.809, 38.106]], "species": ["Ta", "Ta", "Ta", "Ta", "Ta", "Ta", "Ta", "B", "B", "B", "B", "B", "B", "B", "B", "B", "B", "B", "B", "B", "B", "Ta", "Ta", "Ta", "Ta", "Ta", "Ta", "Ta", "O", "O", "O", "O", "Ga", "Ga", "O", "Ga", "Ga", "O", "O", "O", "Ga", "Ga", "Ga", "Ga", "O", "O", "O", "O", "O", "O", "O", "O", "Ga", "Ga", "Ga", "Ga", "O", "O", "O", "O", "Ga", "Ga", "Ga", "Ga", "O", "O", "O", "O", "O", "O", "O", "O", "Ga", "Ga", "Ga", "Ga", "O", "O", "O", "O", "Ga", "Ga", "Ga", "Ga", "O", "O", "O", "O", "O", "O", "O", "O", "Ga", "Ga", "Ga", "Ga", "O", "O", "O", "O", "Ga", "Ga", "Ga", "Ga", "O", "O", "O", "O", "O", "O", "O", "O", "Ga", "Ga", "Ga", "Ga", "O", "O", "O", "O", "Ga", "Ga", "Ga", "Ga", "O", "O", "O", "O", "O", "O", "O", "O", "Ga", "Ga", "Ga", "Ga", "O", "O", "O", "O", "Ga", "Ga", "Ga", "Ga", "O", "O", "O", "O", "O", "O", "O", "O", "Ga", "Ga", "Ga", "Ga", "O", "O", "O", "O", "Ga", "Ga", "Ga", "Ga", "O", "O", "O", "O", "O", "O", "O", "O", "Ga", "Ga", "Ga", "Ga", "O", "O", "O", "Ga", "Ga", "O", "Ga", "Ga", "O", "O", "O", "O", "Ta", "Ta", "Ta", "Ta", "Ta", "Ta", "Ta", "B", "B", "B", "B", "B", "B", "B", "B", "B", "B", "B", "B", "B", "B", "Ta", "Ta", "Ta", "Ta", "Ta", "Ta", "Ta", "B", "B", "B", "B", "B", "B", "B", "B", "B", "B", "B", "B", "B", "B", "Ta", "Ta", "Ta", "Ta", "Ta", "Ta", "Ta", "B", "B", "B", "B", "B", "B", "B", "B", "B", "B", "B", "B", "B", "B", "Ta", "Ta", "Ta", "Ta", "Ta", "Ta", "Ta", "B", "B", "B", "B", "B", "B", "B", "B", "B", "B", "B", "B", "B", "B"], "cartesian_positions_angstrom": [[-2.104, 4.998, -15.187], [-0.55, 2.345, -15.119], [-3.61, 7.633, -15.111], [-0.59, 9.375, -15.103], [0.951, 6.736, -15.102], [2.468, 4.121, -15.06], [-6.652, 5.878, -15.055], [-2.895, 2.81, -14.234], [-1.332, 7.191, -14.214], [0.226, 4.552, -14.2], [-4.388, 5.423, -14.184], [-2.833, 9.804, -14.154], [3.234, 6.312, -14.146], [-5.892, 8.058, -14.135], [-0.614, 5.843, -13.38], [2.463, 7.658, -13.324], [-5.087, 6.761, -13.297], [-3.605, 11.121, -13.283], [-3.624, 4.12, -13.279], [-2.072, 8.466, -13.238], [0.915, 3.217, -13.228], [-1.357, 3.71, -12.75], [0.208, 8.001, -12.548], [-2.85, 6.265, -12.529], [-4.334, 8.946, -12.505], [-1.373, 10.681, -12.422], [1.746, 5.477, -12.4], [0.117, 1.024, -12.3], [0.532, 6.606, -11.034], [3.186, 6.339, -10.864], [-6.206, 6.094, -10.852], [-2.984, 6.253, -10.625], [1.547, 3.57, -10.4], [-2.852, 9.563, -10.285], [-4.538, 8.425, -10.269], [-1.474, 3.456, -10.236], [-0.019, 9.504, -10.213], [0.18, 2.228, -10.189], [-1.493, 8.399, -9.679], [-2.989, 2.493, -9.653], [-4.615, 6.585, -9.549], [1.605, 6.727, -9.454], [0.01, 0.396, -9.435], [-1.594, 6.619, -9.253], [1.553, 4.736, -8.889], [-4.579, 4.715, -8.859], [-3.047, 10.772, -8.827], [-1.449, 4.745, -8.814], [-6.068, 6.752, -8.182], [3.079, 6.765, -8.136], [0.047, 6.755, -8.128], [-3.113, 6.74, -8.062], [3.036, 4.81, -7.447], [0.026, 4.838, -7.432], [-1.518, 10.94, -7.42], [-3.06, 4.837, -7.385], [0.006, 2.914, -7.238], [-4.565, 9.029, -7.231], [-1.515, 9.052, -7.075], [-3.036, 2.955, -7.045], [-6.08, 8.075, -6.823], [0.01, 8.08, -6.776], [-1.508, 1.973, -6.788], [-3.052, 8.1, -6.77], [-3.044, 11.318, -6.289], [-4.581, 5.216, -6.27], [1.534, 5.178, -6.288], [-1.506, 5.206, -6.277], [0.002, 7.58, -5.03], [-1.51, 1.474, -5.043], [-3.047, 7.603, -5.03], [-6.079, 7.624, -5.062], [-3.038, 10.878, -4.484], [-4.557, 4.751, -4.484], [1.519, 4.751, -4.484], [-1.519, 4.751, -4.484], [0.0, 3.757, -4.196], [-4.557, 9.885, -4.196], [-3.038, 3.757, -4.196], [-1.519, 9.885, -4.196], [0.0, 1.848, -3.866], [-4.557, 7.976, -3.866], [1.519, 7.976, -3.866], [-1.519, 7.976, -3.866], [-3.038, 12.213, -3.178], [-4.557, 6.085, -3.178], [1.519, 6.085, -3.178], [-1.519, 6.085, -3.178], [0.0, 8.141, -2.462], [-1.519, 2.013, -2.462], [-3.038, 8.141, -2.462], [-6.076, 8.141, -2.462], [0.0, 6.251, -1.775], [3.038, 6.251, -1.775], [-3.038, 6.251, -1.775], [-6.076, 6.251, -1.775], [0.0, 4.341, -1.445], [3.038, 4.341, -1.445], [-3.038, 4.341, -1.445], [-1.519, 10.469, -1.445], [0.0, 9.476, -1.156], [-1.519, 3.348, -1.156], [-3.038, 9.476, -1.156], [1.519, 3.348, -1.156], [0.0, 0.476, -0.616], [-4.557, 6.604, -0.616], [1.519, 6.604, -0.616], [-1.519, 6.604, -0.616], [0.0, 9.008, 0.616], [-1.519, 2.88, 0.616], [-3.038, 9.008, 0.616], [1.519, 2.88, 0.616], [0.0, 0.008, 1.156], [-4.557, 6.136, 1.156], [1.519, 6.136, 1.156], [-1.519, 6.136, 1.156], [0.0, 5.143, 1.445], [3.038, 5.143, 1.445], [-3.038, 5.143, 1.445], [-6.076, 5.143, 1.445], [0.0, 3.233, 1.775], [-4.557, 9.361, 1.775], [-3.038, 3.233, 1.775], [-1.519, 9.361, 1.775], [0.0, 1.343, 2.462], [-4.557, 7.471, 2.462], [1.519, 7.471, 2.462], [-1.519, 7.471, 2.462], [0.0, 9.527, 3.178], [-1.519, 3.399, 3.178], [-3.038, 9.527, 3.178], [1.519, 3.399, 3.178], [0.0, 7.636, 3.866], [-1.519, 1.509, 3.866], [-3.038, 7.636, 3.866], [-6.076, 7.636, 3.866], [0.0, 5.727, 4.196], [3.038, 5.727, 4.196], [-3.038, 5.727, 4.196], [-6.076, 5.727, 4.196], [-4.557, 4.734, 4.484], [-1.519, 4.734, 4.484], [-3.038, 10.861, 4.484], [1.519, 4.734, 4.484], [-0.002, 1.904, 5.031], [-4.549, 8.01, 5.03], [1.51, 8.011, 5.044], [-1.516, 7.989, 5.063], [-4.552, 4.293, 6.289], [-1.534, 4.307, 6.288], [-3.015, 10.398, 6.27], [1.506, 4.279, 6.278], [-4.544, 7.514, 6.77], [1.509, 7.51, 6.787], [-0.009, 1.403, 6.776], [-1.516, 7.537, 6.823], [3.036, 6.528, 7.042], [-6.08, 6.56, 7.073], [-3.031, 6.583, 7.23], [-0.005, 6.569, 7.235], [3.058, 4.646, 7.386], [-1.521, 10.8, 7.42], [-0.027, 4.646, 7.432], [-3.036, 4.674, 7.446], [-4.484, 8.873, 8.062], [-0.046, 2.729, 8.125], [-3.079, 2.721, 8.134], [-1.529, 8.86, 8.182], [1.445, 4.739, 8.817], [-4.549, 4.839, 8.826], [-3.017, 10.898, 8.86], [-1.554, 4.746, 8.888], [1.59, 2.865, 9.256], [-0.011, 9.088, 9.432], [-1.603, 2.756, 9.451], [-2.982, 9.026, 9.548], [2.986, 6.99, 9.642], [-6.1, 7.21, 9.676], [-0.172, 7.252, 10.179], [-3.022, 12.241, 10.21], [1.473, 6.033, 10.233], [-3.053, 7.18, 10.272], [-4.739, 6.05, 10.283], [-1.536, 5.91, 10.399], [-4.609, 9.356, 10.622], [-1.386, 9.513, 10.854], [-3.186, 3.145, 10.866], [-0.526, 2.871, 11.027], [-0.093, 8.463, 12.299], [-1.728, 4.01, 12.399], [-1.66, 11.055, 12.418], [-3.255, 6.664, 12.505], [-4.743, 9.346, 12.531], [-0.199, 1.484, 12.55], [1.358, 5.777, 12.744], [-0.913, 6.271, 13.231], [-5.517, 7.148, 13.239], [3.627, 5.365, 13.281], [-3.981, 4.494, 13.284], [-2.506, 8.851, 13.299], [2.103, 7.955, 13.326], [0.615, 3.644, 13.38], [-1.702, 7.555, 14.138], [-3.228, 3.173, 14.148], [-4.762, 5.808, 14.154], [-3.207, 10.188, 14.185], [-0.223, 4.935, 14.202], [1.335, 2.295, 14.216], [2.897, 6.674, 14.233], [-0.936, 9.733, 15.052], [-2.46, 5.362, 15.06], [-7.0, 6.234, 15.1], [-0.945, 2.749, 15.102], [-3.981, 7.977, 15.109], [0.555, 7.139, 15.116], [2.112, 4.486, 15.184], [-3.223, 3.178, 15.955], [-1.708, 7.552, 15.952], [-4.745, 5.799, 15.955], [-3.208, 10.183, 15.977], [1.33, 2.294, 15.993], [2.87, 6.682, 16.001], [-0.195, 4.933, 15.987], [-3.983, 4.488, 16.838], [-2.456, 8.864, 16.848], [-5.499, 7.108, 16.863], [3.633, 5.368, 16.872], [0.567, 3.613, 16.865], [2.093, 7.999, 16.855], [-0.956, 6.246, 16.855], [-1.692, 11.057, 17.729], [-4.736, 9.299, 17.743], [-0.177, 1.426, 17.741], [1.335, 5.808, 17.741], [-1.709, 4.053, 17.729], [-0.184, 8.434, 17.723], [-3.224, 6.673, 17.733], [-3.984, 4.491, 18.608], [-2.461, 8.865, 18.613], [-5.497, 7.114, 18.621], [3.622, 5.364, 18.622], [0.573, 3.614, 18.618], [2.092, 7.993, 18.612], [-0.951, 6.244, 18.613], [-4.739, 5.802, 19.499], [-3.216, 10.176, 19.494], [1.337, 2.299, 19.495], [2.857, 6.678, 19.488], [-0.192, 4.929, 19.484], [-3.226, 3.179, 19.486], [-1.706, 7.556, 19.494], [-7.01, 6.24, 20.374], [2.099, 4.485, 20.36], [-0.946, 2.739, 20.36], [0.574, 7.121, 20.359], [-2.47, 5.364, 20.372], [-0.938, 9.747, 20.369], [-3.978, 7.988, 20.38], [-4.741, 5.804, 21.269], [-3.21, 10.175, 21.252], [1.336, 2.294, 21.253], [2.863, 6.68, 21.242], [-0.204, 4.924, 21.235], [-3.225, 3.184, 21.244], [-1.71, 7.556, 21.258], [-5.5, 7.114, 22.151], [3.626, 5.361, 22.119], [0.558, 3.611, 22.105], [2.1, 8.0, 22.113], [-0.958, 6.237, 22.129], [-3.978, 4.494, 22.15], [-2.457, 8.869, 22.156]]}, "structure_relaxed_in_r2scan": {"lattice_angstrom": [[4.557, 6.128, 0.0], [-7.596, 6.128, 0.0], [3.457, 0.855, 38.112]], "species": ["Ta", "Ta", "Ta", "Ta", "Ta", "Ta", "Ta", "B", "B", "B", "B", "B", "B", "B", "B", "B", "B", "B", "B", "B", "B", "Ta", "Ta", "Ta", "Ta", "Ta", "Ta", "Ta", "O", "O", "O", "O", "Ga", "Ga", "O", "Ga", "Ga", "O", "O", "O", "Ga", "Ga", "Ga", "Ga", "O", "O", "O", "O", "O", "O", "O", "O", "Ga", "Ga", "Ga", "Ga", "O", "O", "O", "O", "Ga", "Ga", "Ga", "Ga", "O", "O", "O", "O", "O", "O", "O", "O", "Ga", "Ga", "Ga", "Ga", "O", "O", "O", "O", "Ga", "Ga", "Ga", "Ga", "O", "O", "O", "O", "O", "O", "O", "O", "Ga", "Ga", "Ga", "Ga", "O", "O", "O", "O", "Ga", "Ga", "Ga", "Ga", "O", "O", "O", "O", "O", "O", "O", "O", "Ga", "Ga", "Ga", "Ga", "O", "O", "O", "O", "Ga", "Ga", "Ga", "Ga", "O", "O", "O", "O", "O", "O", "O", "O", "Ga", "Ga", "Ga", "Ga", "O", "O", "O", "O", "Ga", "Ga", "Ga", "Ga", "O", "O", "O", "O", "O", "O", "O", "O", "Ga", "Ga", "Ga", "Ga", "O", "O", "O", "O", "Ga", "Ga", "Ga", "Ga", "O", "O", "O", "O", "O", "O", "O", "O", "Ga", "Ga", "Ga", "Ga", "O", "O", "O", "Ga", "Ga", "O", "Ga", "Ga", "O", "O", "O", "O", "Ta", "Ta", "Ta", "Ta", "Ta", "Ta", "Ta", "B", "B", "B", "B", "B", "B", "B", "B", "B", "B", "B", "B", "B", "B", "Ta", "Ta", "Ta", "Ta", "Ta", "Ta", "Ta", "B", "B", "B", "B", "B", "B", "B", "B", "B", "B", "B", "B", "B", "B", "Ta", "Ta", "Ta", "Ta", "Ta", "Ta", "Ta", "B", "B", "B", "B", "B", "B", "B", "B", "B", "B", "B", "B", "B", "B", "Ta", "Ta", "Ta", "Ta", "Ta", "Ta", "Ta", "B", "B", "B", "B", "B", "B", "B", "B", "B", "B", "B", "B", "B", "B"], "cartesian_positions_angstrom": [[-2.11, 4.965, -15.192], [-0.577, 2.304, -15.112], [-3.629, 7.592, -15.122], [-0.615, 9.351, -15.118], [0.926, 6.703, -15.107], [2.43, 4.1, -15.106], [-6.672, 5.842, -15.052], [-2.912, 2.766, -14.237], [-1.349, 7.161, -14.192], [0.188, 4.519, -14.241], [-4.401, 5.404, -14.196], [-2.864, 9.773, -14.127], [3.201, 6.283, -14.126], [-5.898, 8.033, -14.181], [-0.626, 5.813, -13.374], [2.428, 7.612, -13.31], [-5.121, 6.732, -13.291], [-3.648, 11.092, -13.272], [-3.66, 4.08, -13.331], [-2.094, 8.441, -13.24], [0.91, 3.194, -13.294], [-1.37, 3.673, -12.781], [0.196, 7.96, -12.545], [-2.877, 6.213, -12.543], [-4.406, 8.932, -12.525], [-1.399, 10.678, -12.418], [1.658, 5.405, -12.424], [0.116, 1.024, -12.296], [0.476, 6.591, -10.987], [3.185, 6.351, -10.831], [-6.22, 6.121, -10.808], [-3.004, 6.266, -10.61], [1.528, 3.582, -10.372], [-2.862, 9.553, -10.288], [-4.527, 8.449, -10.226], [-1.464, 3.459, -10.243], [-0.021, 9.521, -10.192], [0.16, 2.236, -10.126], [-1.493, 8.414, -9.647], [-2.983, 2.508, -9.648], [-4.628, 6.598, -9.565], [1.635, 6.738, -9.49], [0.008, 0.401, -9.43], [-1.579, 6.619, -9.295], [1.556, 4.757, -8.835], [-4.572, 4.734, -8.82], [-3.04, 10.778, -8.789], [-1.453, 4.753, -8.793], [-6.065, 6.763, -8.148], [3.081, 6.783, -8.109], [0.05, 6.772, -8.109], [-3.088, 6.755, -8.05], [3.041, 4.835, -7.444], [0.038, 4.874, -7.44], [-1.515, 10.965, -7.422], [-3.051, 4.864, -7.401], [0.013, 2.947, -7.172], [-4.561, 9.054, -7.161], [-1.51, 9.082, -7.013], [-3.034, 2.981, -7.008], [-6.076, 8.087, -6.82], [0.013, 8.094, -6.788], [-1.509, 1.996, -6.793], [-3.04, 8.106, -6.777], [-3.041, 11.343, -6.26], [-4.572, 5.229, -6.248], [1.54, 5.201, -6.259], [-1.501, 5.218, -6.255], [0.004, 7.607, -5.016], [-1.511, 1.501, -5.028], [-3.045, 7.624, -5.013], [-6.078, 7.639, -5.04], [-3.038, 10.878, -4.484], [-4.557, 4.751, -4.484], [1.519, 4.751, -4.484], [-1.519, 4.751, -4.484], [0.0, 3.757, -4.196], [-4.557, 9.885, -4.196], [-3.038, 3.757, -4.196], [-1.519, 9.885, -4.196], [0.0, 1.848, -3.866], [-4.557, 7.976, -3.866], [1.519, 7.976, -3.866], [-1.519, 7.976, -3.866], [-3.038, 12.213, -3.178], [-4.557, 6.085, -3.178], [1.519, 6.085, -3.178], [-1.519, 6.085, -3.178], [0.0, 8.141, -2.462], [-1.519, 2.013, -2.462], [-3.038, 8.141, -2.462], [-6.076, 8.141, -2.462], [0.0, 6.251, -1.775], [3.038, 6.251, -1.775], [-3.038, 6.251, -1.775], [-6.076, 6.251, -1.775], [0.0, 4.341, -1.445], [3.038, 4.341, -1.445], [-3.038, 4.341, -1.445], [-1.519, 10.469, -1.445], [0.0, 9.476, -1.156], [-1.519, 3.348, -1.156], [-3.038, 9.476, -1.156], [1.519, 3.348, -1.156], [0.0, 0.476, -0.616], [-4.557, 6.604, -0.616], [1.519, 6.604, -0.616], [-1.519, 6.604, -0.616], [0.0, 9.008, 0.616], [-1.519, 2.88, 0.616], [-3.038, 9.008, 0.616], [1.519, 2.88, 0.616], [0.0, 0.008, 1.156], [-4.557, 6.136, 1.156], [1.519, 6.136, 1.156], [-1.519, 6.136, 1.156], [0.0, 5.143, 1.445], [3.038, 5.143, 1.445], [-3.038, 5.143, 1.445], [-6.076, 5.143, 1.445], [0.0, 3.233, 1.775], [-4.557, 9.361, 1.775], [-3.038, 3.233, 1.775], [-1.519, 9.361, 1.775], [0.0, 1.343, 2.462], [-4.557, 7.471, 2.462], [1.519, 7.471, 2.462], [-1.519, 7.471, 2.462], [0.0, 9.527, 3.178], [-1.519, 3.399, 3.178], [-3.038, 9.527, 3.178], [1.519, 3.399, 3.178], [0.0, 7.636, 3.866], [-1.519, 1.509, 3.866], [-3.038, 7.636, 3.866], [-6.076, 7.636, 3.866], [0.0, 5.727, 4.196], [3.038, 5.727, 4.196], [-3.038, 5.727, 4.196], [-6.076, 5.727, 4.196], [-4.557, 4.734, 4.484], [-1.519, 4.734, 4.484], [-3.038, 10.861, 4.484], [1.519, 4.734, 4.484], [-0.004, 1.876, 5.017], [-4.551, 7.987, 5.013], [1.51, 7.982, 5.028], [-1.517, 7.971, 5.04], [-4.555, 4.267, 6.26], [-1.54, 4.281, 6.258], [-3.024, 10.38, 6.247], [1.5, 4.263, 6.254], [-4.557, 7.502, 6.777], [1.507, 7.484, 6.793], [-0.014, 1.386, 6.787], [-1.521, 7.521, 6.82], [3.033, 6.5, 7.006], [-6.086, 6.526, 7.013], [-3.036, 6.554, 7.162], [-0.014, 6.534, 7.173], [3.05, 4.616, 7.401], [-1.524, 10.771, 7.422], [-0.038, 4.606, 7.439], [-3.042, 4.645, 7.445], [-4.509, 8.852, 8.05], [-0.052, 2.708, 8.108], [-3.084, 2.696, 8.108], [-1.533, 8.844, 8.148], [1.452, 4.726, 8.793], [-4.557, 4.829, 8.788], [-3.026, 10.872, 8.819], [-1.557, 4.723, 8.835], [1.577, 2.858, 9.294], [-0.01, 9.078, 9.43], [-1.638, 2.74, 9.488], [-2.971, 9.008, 9.565], [2.979, 6.971, 9.645], [-6.106, 7.191, 9.647], [-0.164, 7.243, 10.128], [-3.022, 12.214, 10.191], [1.461, 6.02, 10.243], [-3.072, 7.155, 10.226], [-4.738, 6.053, 10.288], [-1.531, 5.895, 10.374], [-4.595, 9.339, 10.61], [-1.381, 9.483, 10.808], [-3.188, 3.124, 10.831], [-0.483, 2.883, 10.987], [-0.122, 8.448, 12.296], [-1.665, 4.066, 12.422], [-1.645, 11.051, 12.418], [-3.196, 6.668, 12.525], [-4.725, 9.385, 12.542], [-0.202, 1.51, 12.544], [1.363, 5.798, 12.78], [-0.917, 6.276, 13.292], [-5.508, 7.158, 13.24], [3.654, 5.39, 13.33], [-3.955, 4.507, 13.271], [-2.48, 8.867, 13.29], [2.123, 7.986, 13.308], [0.62, 3.658, 13.373], [-1.704, 7.565, 14.18], [-3.208, 3.188, 14.125], [-4.738, 5.826, 14.127], [-3.201, 10.194, 14.195], [-0.196, 4.951, 14.24], [1.342, 2.31, 14.191], [2.904, 6.704, 14.236], [-0.931, 9.756, 15.051], [-2.438, 5.37, 15.105], [-6.989, 6.247, 15.117], [-0.934, 2.766, 15.106], [-3.973, 8.006, 15.121], [0.57, 7.165, 15.111], [2.103, 4.505, 15.192], [-3.212, 3.2, 15.958], [-1.693, 7.572, 15.979], [-4.733, 5.816, 15.964], [-3.196, 10.197, 15.987], [1.341, 2.307, 16.0], [2.885, 6.706, 16.002], [-0.181, 4.945, 16.018], [-3.978, 4.504, 16.839], [-2.441, 8.882, 16.855], [-5.493, 7.124, 16.861], [3.645, 5.387, 16.868], [0.572, 3.615, 16.874], [2.101, 8.019, 16.853], [-0.941, 6.262, 16.868], [-1.703, 11.058, 17.728], [-4.701, 9.316, 17.734], [-0.2, 1.428, 17.744], [1.38, 5.831, 17.743], [-1.724, 4.065, 17.745], [-0.172, 8.449, 17.73], [-3.222, 6.692, 17.726], [-3.975, 4.507, 18.613], [-2.448, 8.88, 18.616], [-5.493, 7.129, 18.615], [3.626, 5.375, 18.63], [0.583, 3.624, 18.612], [2.098, 8.009, 18.62], [-0.936, 6.262, 18.611], [-4.73, 5.816, 19.498], [-3.212, 10.189, 19.5], [1.35, 2.314, 19.492], [2.865, 6.699, 19.499], [-0.178, 4.948, 19.482], [-3.212, 3.194, 19.497], [-1.699, 7.571, 19.495], [-6.98, 6.258, 20.367], [2.069, 4.492, 20.368], [-0.909, 2.767, 20.367], [0.554, 7.135, 20.377], [-2.445, 5.393, 20.383], [-0.925, 9.759, 20.385], [-3.975, 8.002, 20.381], [-4.726, 5.82, 21.272], [-3.206, 10.189, 21.243], [1.348, 2.304, 21.258], [2.876, 6.708, 21.238], [-0.196, 4.936, 21.244], [-3.211, 3.2, 21.25], [-1.706, 7.569, 21.256], [-5.492, 7.124, 22.153], [3.63, 5.378, 22.094], [0.564, 3.617, 22.109], [2.108, 8.017, 22.111], [-0.951, 6.255, 22.124], [-3.971, 4.507, 22.148], [-2.454, 8.879, 22.133]]}}, {"contact_face": "(10-10)", "contact_strains_percent": [-3.6, -5.5], "area_angstrom2": 74.5, "formula": "B64Ga64O96Ta40", "electron_barrier_eV": 0.22, "hole_barrier_eV": 3.96, "interface_energy_J_per_m2": 1.08, "k_mesh": [4, 2, 1], "largest_force_eV_per_angstrom": 0.061, "relaxation_settled": true, "thickest_mixed_layer_angstrom": 0.0, "contact_atoms": 104, "contact_atoms_over_3.6_angstrom_from_the_semiconductors": 70, "structure_from_the_learned_potential": {"lattice_angstrom": [[-1.519, 6.128, 0.0], [-12.153, 0.0, 0.0], [5.454, 1.685, 35.95]], "species": ["Ta", "Ta", "Ta", "Ta", "Ta", "Ta", "Ta", "Ta", "B", "B", "B", "B", "B", "B", "B", "B", "B", "B", "B", "B", "B", "B", "B", "B", "Ta", "Ta", "Ta", "Ta", "Ta", "Ta", "Ta", "Ta", "O", "O", "O", "O", "Ga", "Ga", "O", "Ga", "Ga", "O", "O", "O", "Ga", "Ga", "Ga", "Ga", "O", "O", "O", "O", "O", "O", "O", "O", "Ga", "Ga", "Ga", "Ga", "O", "O", "O", "O", "Ga", "Ga", "Ga", "Ga", "O", "O", "O", "O", "O", "O", "O", "O", "Ga", "Ga", "Ga", "Ga", "O", "O", "O", "O", "Ga", "Ga", "Ga", "Ga", "O", "O", "O", "O", "O", "O", "O", "O", "Ga", "Ga", "Ga", "Ga", "O", "O", "O", "O", "Ga", "Ga", "Ga", "Ga", "O", "O", "O", "O", "O", "O", "O", "O", "Ga", "Ga", "Ga", "Ga", "O", "O", "O", "O", "Ga", "Ga", "Ga", "Ga", "O", "O", "O", "O", "O", "O", "O", "O", "Ga", "Ga", "Ga", "Ga", "O", "O", "O", "O", "Ga", "Ga", "Ga", "Ga", "O", "O", "O", "O", "O", "O", "O", "O", "Ga", "Ga", "Ga", "Ga", "O", "O", "O", "O", "Ga", "Ga", "Ga", "Ga", "O", "O", "O", "O", "O", "O", "O", "O", "Ga", "Ga", "Ga", "Ga", "O", "O", "O", "Ga", "Ga", "O", "Ga", "Ga", "O", "O", "O", "O", "Ta", "Ta", "Ta", "Ta", "Ta", "Ta", "Ta", "Ta", "B", "B", "B", "B", "B", "B", "B", "B", "B", "B", "B", "B", "B", "B", "B", "B", "Ta", "Ta", "Ta", "Ta", "Ta", "Ta", "Ta", "Ta", "B", "B", "B", "B", "B", "B", "B", "B", "B", "B", "B", "B", "B", "B", "B", "B", "Ta", "Ta", "Ta", "Ta", "Ta", "Ta", "Ta", "Ta", "B", "B", "B", "B", "B", "B", "B", "B", "B", "B", "B", "B", "B", "B", "B", "B"], "cartesian_positions_angstrom": [[-1.045, 3.145, -15.238], [-0.286, 0.091, -15.228], [-10.33, 3.922, -15.21], [-9.574, 0.864, -15.204], [-4.649, 5.437, -15.204], [-3.892, 2.375, -15.199], [-7.483, 4.677, -15.174], [-6.73, 1.615, -15.168], [-12.161, 5.07, -14.306], [-2.851, 4.289, -14.287], [-11.379, 2.012, -14.278], [-9.297, 5.837, -14.256], [-2.077, 1.239, -14.262], [-4.912, 0.455, -14.234], [-8.53, 2.779, -14.222], [-5.695, 3.503, -14.22], [-1.434, 4.707, -13.407], [-10.747, 5.46, -13.398], [-4.268, 3.894, -13.391], [-6.342, 0.08, -13.369], [-3.482, 0.847, -13.364], [-0.654, 1.618, -13.368], [-9.948, 2.387, -13.336], [-7.111, 3.12, -13.296], [-11.802, 3.542, -12.591], [-2.458, 2.803, -12.518], [-10.984, 0.461, -12.516], [-8.152, 1.178, -12.445], [-3.209, 5.828, -12.48], [-8.958, 4.384, -12.445], [-6.048, 5.04, -12.424], [-5.296, 1.914, -12.404], [-4.658, 0.344, -10.854], [-7.689, -0.039, -10.838], [-10.734, 0.206, -10.627], [-1.55, 0.159, -10.598], [-4.571, 3.682, -10.362], [-7.533, 3.516, -10.338], [-2.99, 2.485, -10.246], [-1.218, 3.457, -10.217], [-10.526, 3.33, -10.238], [-6.062, 2.287, -10.193], [-8.956, 2.182, -10.091], [-12.034, 2.346, -9.542], [-6.118, 0.442, -9.526], [-3.089, 0.611, -9.495], [-9.127, 0.376, -9.429], [-12.174, 0.485, -9.332], [-7.562, 4.696, -8.853], [-4.573, 4.752, -8.857], [-1.499, 4.697, -8.824], [-10.589, 4.644, -8.829], [-4.56, 0.678, -8.195], [-7.563, 0.605, -8.167], [-1.572, 0.647, -8.083], [-10.588, 0.575, -8.047], [-6.081, 4.84, -7.45], [-3.056, 4.848, -7.425], [-9.102, 4.811, -7.426], [-12.14, 4.818, -7.375], [-3.043, 2.926, -7.233], [-6.086, 2.916, -7.236], [-9.107, 2.897, -7.209], [-12.146, 2.949, -6.996], [-7.588, 1.938, -6.82], [-4.565, 1.977, -6.817], [-10.625, 1.95, -6.774], [-1.529, 1.983, -6.767], [-1.54, 5.201, -6.274], [-10.6, 5.199, -6.27], [-7.586, 5.194, -6.288], [-4.579, 5.177, -6.286], [-10.625, 1.462, -5.026], [-7.591, 1.489, -5.058], [-4.558, 1.497, -5.064], [-1.533, 1.469, -5.03], [-1.519, 4.751, -4.484], [-10.634, 4.751, -4.484], [-7.596, 4.751, -4.484], [-4.557, 4.751, -4.484], [-12.153, 3.757, -4.196], [-9.115, 3.757, -4.196], [-6.076, 3.757, -4.196], [-3.038, 3.757, -4.196], [-12.153, 1.848, -3.866], [-9.115, 1.848, -3.866], [-6.076, 1.848, -3.866], [-3.038, 1.848, -3.866], [-1.519, 6.085, -3.178], [-10.634, 6.085, -3.178], [-7.596, 6.085, -3.178], [-4.557, 6.085, -3.178], [-10.634, 2.013, -2.462], [-7.596, 2.013, -2.462], [-4.557, 2.013, -2.462], [-1.519, 2.013, -2.462], [-10.634, 0.123, -1.775], [-7.596, 0.123, -1.775], [-4.557, 0.123, -1.775], [-1.519, 0.123, -1.775], [-12.153, 4.341, -1.445], [-9.115, 4.341, -1.445], [-6.076, 4.341, -1.445], [-3.038, 4.341, -1.445], [-10.634, 3.348, -1.156], [-7.596, 3.348, -1.156], [-4.557, 3.348, -1.156], [-1.519, 3.348, -1.156], [-12.153, 0.476, -0.616], [-9.115, 0.476, -0.616], [-6.076, 0.476, -0.616], [-3.038, 0.476, -0.616], [-10.634, 2.88, 0.616], [-7.596, 2.88, 0.616], [-4.557, 2.88, 0.616], [-1.519, 2.88, 0.616], [-12.153, 0.008, 1.156], [-9.115, 0.008, 1.156], [-6.076, 0.008, 1.156], [-3.038, 0.008, 1.156], [-12.153, 5.143, 1.445], [-9.115, 5.143, 1.445], [-6.076, 5.143, 1.445], [-3.038, 5.143, 1.445], [-12.153, 3.233, 1.775], [-9.115, 3.233, 1.775], [-6.076, 3.233, 1.775], [-3.038, 3.233, 1.775], [-12.153, 1.343, 2.462], [-9.115, 1.343, 2.462], [-6.076, 1.343, 2.462], [-3.038, 1.343, 2.462], [-10.634, 3.399, 3.178], [-7.596, 3.399, 3.178], [-4.557, 3.399, 3.178], [-1.519, 3.399, 3.178], [-10.634, 1.509, 3.866], [-7.596, 1.509, 3.866], [-4.557, 1.509, 3.866], [-1.519, 1.509, 3.866], [-12.153, 5.727, 4.196], [-9.115, 5.727, 4.196], [-6.076, 5.727, 4.196], [-3.038, 5.727, 4.196], [-10.634, 4.734, 4.484], [-7.596, 4.734, 4.484], [-4.557, 4.734, 4.484], [-1.519, 4.734, 4.484], [-12.139, 1.886, 5.031], [-9.115, 1.858, 5.066], [-6.084, 1.871, 5.054], [-3.044, 1.898, 5.022], [-10.614, 4.31, 6.288], [-7.612, 4.286, 6.287], [-4.589, 4.277, 6.266], [-1.496, 4.288, 6.276], [-12.143, 1.374, 6.77], [-3.045, 1.404, 6.769], [-9.107, 1.381, 6.821], [-6.083, 1.418, 6.816], [-1.525, 0.404, 6.996], [-4.565, 0.446, 7.162], [-7.586, 0.443, 7.239], [-10.629, 0.432, 7.24], [-3.052, 4.663, 7.374], [-6.091, 4.669, 7.417], [-12.136, 4.639, 7.428], [-9.112, 4.647, 7.452], [-3.072, 2.778, 8.039], [-12.1, 2.711, 8.085], [-6.118, 2.758, 8.153], [-9.116, 2.679, 8.202], [-4.597, 4.828, 8.823], [-1.54, 4.786, 8.833], [-10.62, 4.736, 8.86], [-7.636, 4.787, 8.858], [-1.501, 2.868, 9.333], [-4.547, 2.964, 9.414], [-10.59, 2.751, 9.498], [-7.557, 2.918, 9.526], [-1.616, 1.005, 9.541], [-4.682, 1.132, 9.93], [-7.606, 1.076, 10.198], [-4.662, 6.154, 10.214], [-1.807, 6.025, 10.225], [-10.675, 0.876, 10.26], [-7.628, 6.0, 10.318], [-10.612, 5.807, 10.364], [-12.126, 3.204, 10.604], [-2.949, 3.135, 10.626], [-5.979, 3.364, 10.833], [-9.019, 3.024, 10.868], [-8.404, 1.471, 12.413], [-9.173, 4.464, 12.432], [-12.015, 3.678, 12.488], [-6.27, 5.143, 12.463], [-5.567, 2.216, 12.483], [-2.722, 2.918, 12.522], [-11.248, 0.58, 12.532], [-3.426, 5.968, 12.599], [-6.599, 0.259, 13.317], [-3.762, 0.998, 13.349], [-0.9, 1.763, 13.377], [-10.223, 2.536, 13.376], [-7.366, 3.31, 13.39], [-10.957, 5.615, 13.395], [-4.479, 4.056, 13.411], [-1.64, 4.804, 13.419], [-9.535, 6.003, 14.235], [-5.179, 0.603, 14.24], [-8.795, 2.927, 14.25], [-11.631, 2.145, 14.275], [-5.928, 3.678, 14.278], [-2.33, 1.372, 14.291], [-12.376, 5.222, 14.296], [-3.066, 4.442, 14.318], [-6.982, 1.768, 15.183], [-7.748, 4.835, 15.189], [-9.817, 1.009, 15.209], [-10.58, 4.075, 15.211], [-4.134, 2.522, 15.218], [-4.896, 5.592, 15.222], [-1.271, 3.292, 15.238], [-0.511, 0.24, 15.247], [-12.385, 5.217, 16.167], [-11.621, 2.151, 16.157], [-2.324, 1.377, 16.16], [-3.083, 4.448, 16.165], [-5.178, 0.616, 16.141], [-5.936, 3.682, 16.148], [-9.539, 5.985, 16.145], [-8.779, 2.919, 16.145], [-1.657, 4.831, 17.064], [-0.896, 1.766, 17.064], [-3.751, 0.999, 17.053], [-4.509, 4.064, 17.055], [-6.598, 0.238, 17.04], [-7.359, 3.301, 17.042], [-10.961, 5.601, 17.05], [-10.202, 2.536, 17.052], [-2.702, 2.916, 17.987], [-3.462, 5.981, 17.988], [-6.313, 5.216, 17.97], [-5.554, 2.153, 17.972], [-9.162, 4.45, 17.971], [-8.403, 1.387, 17.972], [-12.008, 3.682, 17.985], [-11.247, 0.619, 17.986], [-1.657, 4.83, 18.926], [-0.897, 1.766, 18.924], [-3.746, 1.005, 18.91], [-4.504, 4.07, 18.913], [-6.598, 0.237, 18.9], [-7.359, 3.302, 18.901], [-10.967, 5.594, 18.915], [-10.208, 2.532, 18.912], [-3.077, 4.452, 19.824], [-2.319, 1.386, 19.817], [-5.171, 0.62, 19.799], [-5.931, 3.692, 19.805], [-9.543, 5.978, 19.795], [-8.787, 2.918, 19.805], [-12.39, 5.21, 19.819], [-11.63, 2.149, 19.82]]}, "structure_relaxed_in_r2scan": {"lattice_angstrom": [[-1.519, 6.128, 0.0], [-12.153, 0.0, 0.0], [5.467, 1.969, 36.001]], "species": ["Ta", "Ta", "Ta", "Ta", "Ta", "Ta", "Ta", "Ta", "B", "B", "B", "B", "B", "B", "B", "B", "B", "B", "B", "B", "B", "B", "B", "B", "Ta", "Ta", "Ta", "Ta", "Ta", "Ta", "Ta", "Ta", "O", "O", "O", "O", "Ga", "Ga", "O", "Ga", "Ga", "O", "O", "O", "Ga", "Ga", "Ga", "Ga", "O", "O", "O", "O", "O", "O", "O", "O", "Ga", "Ga", "Ga", "Ga", "O", "O", "O", "O", "Ga", "Ga", "Ga", "Ga", "O", "O", "O", "O", "O", "O", "O", "O", "Ga", "Ga", "Ga", "Ga", "O", "O", "O", "O", "Ga", "Ga", "Ga", "Ga", "O", "O", "O", "O", "O", "O", "O", "O", "Ga", "Ga", "Ga", "Ga", "O", "O", "O", "O", "Ga", "Ga", "Ga", "Ga", "O", "O", "O", "O", "O", "O", "O", "O", "Ga", "Ga", "Ga", "Ga", "O", "O", "O", "O", "Ga", "Ga", "Ga", "Ga", "O", "O", "O", "O", "O", "O", "O", "O", "Ga", "Ga", "Ga", "Ga", "O", "O", "O", "O", "Ga", "Ga", "Ga", "Ga", "O", "O", "O", "O", "O", "O", "O", "O", "Ga", "Ga", "Ga", "Ga", "O", "O", "O", "O", "Ga", "Ga", "Ga", "Ga", "O", "O", "O", "O", "O", "O", "O", "O", "Ga", "Ga", "Ga", "Ga", "O", "O", "O", "Ga", "Ga", "O", "Ga", "Ga", "O", "O", "O", "O", "Ta", "Ta", "Ta", "Ta", "Ta", "Ta", "Ta", "Ta", "B", "B", "B", "B", "B", "B", "B", "B", "B", "B", "B", "B", "B", "B", "B", "B", "Ta", "Ta", "Ta", "Ta", "Ta", "Ta", "Ta", "Ta", "B", "B", "B", "B", "B", "B", "B", "B", "B", "B", "B", "B", "B", "B", "B", "B", "Ta", "Ta", "Ta", "Ta", "Ta", "Ta", "Ta", "Ta", "B", "B", "B", "B", "B", "B", "B", "B", "B", "B", "B", "B", "B", "B", "B", "B"], "cartesian_positions_angstrom": [[-1.036, 2.973, -15.297], [-0.281, -0.076, -15.269], [-10.344, 3.745, -15.291], [-9.578, 0.686, -15.26], [-4.643, 5.256, -15.252], [-3.882, 2.196, -15.256], [-7.48, 4.5, -15.246], [-6.722, 1.441, -15.23], [-12.147, 4.896, -14.326], [-2.84, 4.111, -14.312], [-11.386, 1.843, -14.286], [-9.29, 5.647, -14.276], [-2.066, 1.064, -14.252], [-4.91, 0.284, -14.245], [-8.532, 2.601, -14.288], [-5.682, 3.338, -14.272], [-1.43, 4.547, -13.456], [-10.729, 5.293, -13.422], [-4.268, 3.728, -13.414], [-6.342, -0.095, -13.389], [-3.473, 0.676, -13.383], [-0.642, 1.434, -13.378], [-9.948, 2.188, -13.389], [-7.091, 2.949, -13.364], [-11.784, 3.397, -12.63], [-2.448, 2.649, -12.543], [-10.97, 0.29, -12.516], [-8.13, 1.019, -12.504], [-3.207, 5.62, -12.45], [-8.938, 4.089, -12.577], [-6.052, 4.898, -12.454], [-5.286, 1.778, -12.424], [-4.684, 0.256, -10.867], [-7.73, 0.249, -10.728], [-10.697, 0.274, -10.604], [-1.543, 0.201, -10.627], [-4.523, 3.706, -10.397], [-7.582, 3.486, -10.307], [-3.009, 2.443, -10.221], [-1.274, 3.503, -10.252], [-10.532, 3.417, -10.19], [-6.0, 2.317, -10.229], [-9.029, 2.394, -9.668], [-12.059, 2.42, -9.552], [-6.12, 0.487, -9.511], [-3.095, 0.596, -9.515], [-9.143, 0.523, -9.373], [-12.181, 0.556, -9.36], [-7.566, 4.753, -8.825], [-4.573, 4.784, -8.835], [-1.514, 4.755, -8.823], [-10.613, 4.76, -8.78], [-4.554, 0.716, -8.184], [-7.549, 0.662, -8.095], [-1.568, 0.69, -8.082], [-10.631, 0.647, -8.011], [-6.08, 4.889, -7.457], [-3.055, 4.896, -7.441], [-9.104, 4.882, -7.414], [-12.144, 4.882, -7.389], [-3.044, 2.976, -7.184], [-6.083, 2.966, -7.19], [-9.113, 2.994, -7.019], [-12.155, 3.009, -6.968], [-7.594, 2.001, -6.795], [-4.563, 2.011, -6.822], [-10.635, 2.014, -6.757], [-1.527, 2.021, -6.778], [-1.546, 5.226, -6.255], [-10.615, 5.256, -6.236], [-7.572, 5.237, -6.258], [-4.575, 5.211, -6.266], [-10.634, 1.488, -5.004], [-7.586, 1.511, -5.028], [-4.557, 1.528, -5.051], [-1.532, 1.503, -5.022], [-1.519, 4.751, -4.484], [-10.634, 4.751, -4.484], [-7.596, 4.751, -4.484], [-4.557, 4.751, -4.484], [-12.153, 3.757, -4.196], [-9.115, 3.757, -4.196], [-6.076, 3.757, -4.196], [-3.038, 3.757, -4.196], [-12.153, 1.848, -3.866], [-9.115, 1.848, -3.866], [-6.076, 1.848, -3.866], [-3.038, 1.848, -3.866], [-1.519, 6.085, -3.178], [-10.634, 6.085, -3.178], [-7.596, 6.085, -3.178], [-4.557, 6.085, -3.178], [-10.634, 2.013, -2.462], [-7.596, 2.013, -2.462], [-4.557, 2.013, -2.462], [-1.519, 2.013, -2.462], [-10.634, 0.123, -1.775], [-7.596, 0.123, -1.775], [-4.557, 0.123, -1.775], [-1.519, 0.123, -1.775], [-12.153, 4.341, -1.445], [-9.115, 4.341, -1.445], [-6.076, 4.341, -1.445], [-3.038, 4.341, -1.445], [-10.634, 3.348, -1.156], [-7.596, 3.348, -1.156], [-4.557, 3.348, -1.156], [-1.519, 3.348, -1.156], [-12.153, 0.476, -0.616], [-9.115, 0.476, -0.616], [-6.076, 0.476, -0.616], [-3.038, 0.476, -0.616], [-10.634, 2.88, 0.616], [-7.596, 2.88, 0.616], [-4.557, 2.88, 0.616], [-1.519, 2.88, 0.616], [-12.153, 0.008, 1.156], [-9.115, 0.008, 1.156], [-6.076, 0.008, 1.156], [-3.038, 0.008, 1.156], [-12.153, 5.143, 1.445], [-9.115, 5.143, 1.445], [-6.076, 5.143, 1.445], [-3.038, 5.143, 1.445], [-12.153, 3.233, 1.775], [-9.115, 3.233, 1.775], [-6.076, 3.233, 1.775], [-3.038, 3.233, 1.775], [-12.153, 1.343, 2.462], [-9.115, 1.343, 2.462], [-6.076, 1.343, 2.462], [-3.038, 1.343, 2.462], [-10.634, 3.399, 3.178], [-7.596, 3.399, 3.178], [-4.557, 3.399, 3.178], [-1.519, 3.399, 3.178], [-10.634, 1.509, 3.866], [-7.596, 1.509, 3.866], [-4.557, 1.509, 3.866], [-1.519, 1.509, 3.866], [-12.153, 5.727, 4.196], [-9.115, 5.727, 4.196], [-6.076, 5.727, 4.196], [-3.038, 5.727, 4.196], [-10.634, 4.734, 4.484], [-7.596, 4.734, 4.484], [-4.557, 4.734, 4.484], [-1.519, 4.734, 4.484], [-12.141, 1.849, 5.023], [-9.116, 1.824, 5.052], [-6.088, 1.841, 5.028], [-3.039, 1.865, 5.005], [-10.621, 4.265, 6.264], [-7.624, 4.238, 6.255], [-4.581, 4.22, 6.234], [-1.496, 4.249, 6.253], [-12.15, 1.322, 6.776], [-3.042, 1.33, 6.754], [-9.114, 1.332, 6.82], [-6.083, 1.343, 6.793], [-1.522, 0.335, 6.967], [-4.564, 0.35, 7.017], [-7.594, 0.378, 7.19], [-10.632, 0.368, 7.183], [-3.053, 4.589, 7.388], [-6.093, 4.589, 7.413], [-12.142, 4.575, 7.44], [-9.117, 4.582, 7.456], [-3.05, 2.696, 8.009], [-12.113, 2.652, 8.08], [-6.132, 2.68, 8.092], [-9.128, 2.626, 8.183], [-4.588, 4.707, 8.78], [-1.534, 4.714, 8.821], [-10.627, 4.685, 8.833], [-7.634, 4.714, 8.825], [-1.503, 2.784, 9.357], [-4.54, 2.815, 9.372], [-10.588, 2.741, 9.514], [-7.563, 2.85, 9.509], [-1.625, 0.919, 9.551], [-4.654, 0.942, 9.661], [-7.686, 1.018, 10.227], [-4.673, 6.05, 10.189], [-1.78, 5.963, 10.251], [-10.677, 0.893, 10.225], [-7.62, 5.98, 10.307], [-10.679, 5.76, 10.394], [-12.144, 3.141, 10.624], [-2.987, 3.062, 10.602], [-5.956, 3.074, 10.725], [-9.004, 3.078, 10.863], [-8.408, 1.549, 12.422], [-9.159, 4.56, 12.454], [-12.005, 3.834, 12.45], [-6.276, 5.371, 12.579], [-5.563, 2.306, 12.503], [-2.723, 3.037, 12.514], [-11.244, 0.676, 12.544], [-3.428, 6.059, 12.629], [-6.604, 0.378, 13.367], [-3.745, 1.139, 13.392], [-0.898, 1.892, 13.377], [-10.221, 2.65, 13.382], [-7.352, 3.421, 13.387], [-10.944, 5.724, 13.414], [-4.485, 4.161, 13.418], [-1.63, 4.905, 13.454], [-9.531, 6.114, 14.272], [-5.162, 0.725, 14.29], [-8.784, 3.04, 14.244], [-11.627, 2.259, 14.251], [-5.922, 3.804, 14.274], [-2.307, 1.482, 14.286], [-12.372, 5.34, 14.312], [-3.067, 4.555, 14.325], [-6.972, 1.882, 15.23], [-7.733, 4.95, 15.245], [-9.812, 1.126, 15.256], [-10.57, 4.194, 15.251], [-4.115, 2.636, 15.26], [-4.869, 5.706, 15.29], [-1.26, 3.399, 15.268], [-0.504, 0.349, 15.296], [-12.372, 5.328, 16.177], [-11.615, 2.264, 16.17], [-2.312, 1.5, 16.181], [-3.066, 4.558, 16.179], [-5.167, 0.731, 16.161], [-5.92, 3.789, 16.16], [-9.53, 6.1, 16.153], [-8.77, 3.026, 16.151], [-1.645, 4.94, 17.084], [-0.882, 1.875, 17.092], [-3.736, 1.108, 17.088], [-4.495, 4.177, 17.079], [-6.587, 0.353, 17.071], [-7.345, 3.411, 17.065], [-10.949, 5.715, 17.078], [-10.19, 2.646, 17.074], [-2.689, 3.028, 18.001], [-3.44, 6.095, 18.016], [-6.307, 5.322, 17.985], [-5.538, 2.261, 18.0], [-9.155, 4.554, 17.987], [-8.385, 1.495, 18.0], [-11.995, 3.793, 18.001], [-11.224, 0.734, 18.013], [-1.64, 4.936, 18.93], [-0.882, 1.878, 18.936], [-3.732, 1.112, 18.922], [-4.49, 4.181, 18.913], [-6.582, 0.349, 18.917], [-7.345, 3.414, 18.909], [-10.95, 5.702, 18.923], [-10.19, 2.643, 18.928], [-3.06, 4.559, 19.84], [-2.307, 1.502, 19.84], [-5.161, 0.732, 19.822], [-5.915, 3.79, 19.82], [-9.526, 6.089, 19.824], [-8.766, 3.026, 19.831], [-12.368, 5.318, 19.848], [-11.61, 2.264, 19.85]]}}], "notes_on_the_results": {"notes": ["at electron barriers under 0.31 eV the Fermi level is inside r²SCAN's own conduction band, whose electrons may hold the barrier up", "the search could add or remove atoms at the chemical potentials given, as if from a reservoir, and the interface energy includes what that gained; had the two crystals been their only source, with pure elements left over, the same cells would give 2.17 J/m², or less if those elements reacted in turn", "the valence edge is the highest level on the k-mesh, without spin–orbit coupling, so the gap and the hole barrier may be a little over this method's converged values"]}, "run_times": ["structure search with the learned potential PET-MAD, 4 runs (261 to 272 atoms): 1,507 to 1,870 s each on 16 vCPUs (AMD EPYC).", "r²SCAN relaxation, 2 runs (264 to 272 atoms): 535 to 1,592 s each on 16 vCPUs (Intel Xeon).", "r²SCAN single point (272 atoms): 921 s on 60 vCPUs (AMD EPYC).", "r²SCAN single point (264 atoms): 182 s on 16 vCPUs (AMD EPYC)."]}